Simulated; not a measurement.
{"formula": "Sc3Zn", "space_group": "P6_3/mmc", "property": "electric field gradients and quadrupole couplings", "method": {"name": "r²SCAN", "program": "dft", "known_error": "In our tests on 74 crystals, none a known magnet or with a U, 83 quadrupole couplings lay typically 10% from the measured ones, but small ones can be far off, and in four salts with nearly degenerate d orbitals Fe's Mössbauer splittings were mostly 1.6 to 3 times too large."}, "notes": ["The gradients are for atoms at rest. Vzz is the tensor's principal value of largest size. A coupling is the size of eQVzz/h, for the isotope's tabulated quadrupole moment Q (Stone, IAEA, INDC(NDS)-0833, 2021)."], "caution": "Some of these results are doubtful; see the notes after them.", "values": {"sites": {"Sc": {"Vzz_1e21_V_per_m2": 0.56, "asymmetry": 0.81, "Vzz_axis": "at right angles to c (towards a neighbouring Zn)", "isotope": "45Sc", "quadrupole_coupling_size_MHz": 2.96, "highest_NQR_line_MHz": 0.589}, "Zn": {"Vzz_1e21_V_per_m2": 0.09, "asymmetry": 0.97, "isotope": "67Zn", "quadrupole_coupling_size_MHz": 0.256, "highest_NQR_line_MHz": 0.068}}}, "structure": {"cell": {"a": 6.223, "c": 5.066}, "sites": [["Sc", "6h", 0.8283, 0.6566, 0.25], ["Zn", "2c", "1/3", "2/3", 0.25]], "relaxed_in": "r²SCAN", "starting_structure": "a calculated one from the Alexandria database"}, "ground_state": {"method": "r²SCAN", "program": "dft", "energy_above_hull_meV_per_atom": 85, "magnetic_order": "antiferromagnetic", "kind_of_order_is_decided_in_this_method": false}, "notes_on_the_results": {"notes": ["At Zn, a coarser mesh of k-points may change the gradient by up to a quarter, or by 0.04 × 10²¹ V/m² where it is small.", "The gradients are those of the magnetic state, whose order, uneven filling of the orbitals or slight distortion can give a site a gradient or an asymmetry that the structure's symmetry forbids. Where it makes a site's atoms differ, the largest is given. Vzz runs from +0.40 to +0.56 at Sc. An NQR line leaves out the hyperfine field of that order, which would split it.", "Where the asymmetry is near 1, Vzz's sign and axis say little.", "The remaining notes are on the crystal's structure and ground state.", "Learned potentials relaxed some other structures of this formula and put them higher, and DFT didn't calculate them, so one may still be lower.", "The magnetic order is undecided, since the lowest states are too close to rank with confidence. DFT often gives a metal weak moments that the real one lacks, so this one's may not be real."]}, "run_times": {"this_property": ["r²SCAN single point with electric field gradients, 2 runs (16 atoms, spin-polarised): 44 s (252 k-points) and 85 s (550 k-points) on 16 vCPUs (Intel Xeon)."]}}